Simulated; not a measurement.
{"material": "amorphous In₂O₃", "defect": "Se in place of In", "method": "These results are calculated by density functional theory, in the hybrid HSE06 unless a key names another functional. The film is modelled by 6 periodic cells, with no surface, which were chosen from 8 for a low energy and a wide gap. First the learned potential PET-MAD-S 1.6 quenched them from the melt at about 60 K/ps, with springs to keep hot anions from pairing. r²SCAN then aged each by keeping whichever of over 100 local disturbances lowered it, and r²SCAN+rVV10 relaxed it to zero stress. Plain r²SCAN then relaxed its atoms once more. Each site is a random In atom of a cell. The film only relaxes about the defect, and isn't melted or annealed with it, so an impurity that was there during growth may be bonded otherwise. Our plane-wave PAW DFT code relaxed each charge at fixed volume and spin, first in r²SCAN (500 eV) from distorted starts and from the neighbouring charges' structures, and then in HSE06 (450 eV) from the best of those, at the k-point (¼, ¼, ¼), with Γ too for the band edges. Spin–orbit coupling and zero-point motion are left out. Charged cells have Kumagai and Oba's correction, and vertical levels that of Gake et al., both in our own code, with the film's dielectric constants from perturbation theory in r²SCAN, at Γ in one to three of its cells.", "known_error": "In our tests, mostly on vacancies, H and main-group guests in oxides and nitrides, a site's thermodynamic level in HSE06 moved by 0.05 eV in VASP at the same structures (root mean square), by 0.2 in a cell four times as large, and by 0.2 with 60% more starts, which moved a mean of six sites by 0.1. Most hardly moved, and a few by 1 eV or more. Those starts moved HSE06's vertical levels by 0.4 eV, and formation energies in both HSE06 and r²SCAN by 0.2, apart from two sites in Si₃N₄. Where we compared them, HSE06's gaps of such cells lay from about 1.5 eV under measured ones (SiO₂ and AlN) to about 1 over (Nb₂O₅), so whether a level near an edge is in a real film's gap isn't settled.", "check_against_measurements": "In HSE06, eleven vertical levels in amorphous oxides were 0.9 eV from measured absorption, photoemission and detrapping energies (root mean square), which misses our bar of 0.6, though an absorption also has the attraction that these leave out. The error in a change was 1.2 eV, against 2.1 for predicting none. HSE06's thermodynamic levels in two silicate glasses failed against redox potentials in melts: under 80% of pairs were in order, and changes were worse than predicting none. A melt compensates each charge and these cells don't, and the errors follow the defect's charge, by about 1 eV for each unit.", "warnings": [], "definitions": "A level is the Fermi level at which two relaxed charges are equal in energy, whatever barrier lies between them. A vertical level keeps the atoms of its first charge, and has no attraction between electron and hole. Each method's edges are its own highest filled and lowest empty levels of the same cell with nothing added. They can be tail states, and they and the film's own traps can lie on the miscoordinated atoms that a fast quench leaves. U is the level at which a charge gains an electron less that at which it loses one. It is given only at sites where every carrier is on or beside the defect, and the spin on the Se changes in both steps with no bond between anions made or broken, so its mean needn't be the difference of the mean levels. A carrier counts as spread if under about half of it lies in a sphere of 15 atoms' volume. So small a cell can't hold a shallow, hydrogen-like state. A state with no unpaired electron is spin-restricted. Each method has its own state of each charge, which is the lowest that it found, except that one with a spread carrier has to be 0.7 eV lower to count, and one with a carrier trapped elsewhere 0.5 eV. Charges that weren't tried can be lower, as the film itself can trap further carriers. A bond is any contact within 0.45 Å of the covalent radii's sum that no third atom bridges at over 80°. Formation energies have the Fermi level at the method's own valence edge, and exchange atoms with trigonal Se and tetragonal In. They leave out what the glass itself gained, where undoing the defect shows a gain. If the Se held all the change, its formal valence would be the charge plus 3. An atom's spin or share is that in its Voronoi cell.", "charges_tried": ["+3", "+2", "+1", "0"], "site": "3 of 6", "place_angstrom": [9.21, 4.5, 9.95], "bonds_of_the_In_that_was_there_in_r2scan": "O at 2.08, O at 2.20, O at 2.21, O at 2.23, O at 2.26, O at 2.33 Å", "the_host_cells_atoms_by_number_of_bonds_in_r2scan": {"In": {"5": 12, "6": 27, "7": 3}, "O": {"3": 9, "4": 54}}, "structure_before_relaxing_made_from_the_r2scan_host": {"lattice_angstrom": [[11.157, -0.24, 0.018], [-0.244, 11.034, -0.193], [0.017, -0.194, 11.084]], "positions_angstrom": {"In1": [0.47, 8.95, 3.51], "In2": [3.55, 8.64, 10.26], "In3": [1.09, 5.48, 7.4], "In4": [7.95, 6.46, 6.85], "In5": [1.01, 10.67, 9.83], "In6": [0.74, 6.39, 1.38], "In7": [0.86, 4.03, 4.41], "In8": [8.56, 1.21, 9.35], "In9": [11.67, 1.39, 7.48], "In10": [6.11, 6.5, 10.21], "In11": [6.25, 3.25, 8.93], "In12": [3.61, 3.58, 2.26], "In13": [5.99, 6.28, 3.59], "In14": [4.14, 3.35, 5.49], "In15": [9.55, 10.64, 0.84], "In16": [5.46, 0.88, 3.47], "In17": [9.49, 3.65, 6.98], "In18": [9.84, 6.18, 4.03], "In19": [6.58, 3.97, 1.04], "In20": [2.51, 0.36, 5.22], "In21": [7.52, 0.49, 6.23], "In22": [6.46, 9.7, 0.56], "In23": [8.75, 7.3, 1.02], "In24": [5.17, 8.95, 5.55], "In25": [7.95, 8.87, 3.91], "In26": [1.12, 2.9, 10.88], "In27": [4.37, 0.89, 0.36], "In28": [7.74, 9.24, 8.67], "In29": [1.61, 0.7, 2.09], "In30": [5.0, 0.0, 8.32], "In31": [10.63, 7.41, 9.22], "In32": [3.22, 5.49, 10.63], "In33": [4.6, 6.03, 7.37], "In34": [2.7, 6.57, 4.72], "In35": [7.37, 3.56, 4.64], "In36": [2.17, 9.01, 7.15], "In37": [3.51, 8.71, 2.14], "In38": [9.76, 3.06, 2.04], "In39": [10.11, 0.87, 4.12], "In40": [3.2, 2.87, 8.47], "In41": [10.21, 9.56, 6.38], "O42": [4.48, 7.74, 3.77], "O43": [10.48, 7.41, 2.28], "O44": [2.34, 7.29, 11.41], "O45": [11.59, 2.15, 3.17], "O46": [0.45, 10.48, 7.79], "O47": [2.77, 2.06, 6.6], "O48": [2.87, 4.49, 3.97], "O49": [7.67, 5.64, 0.16], "O50": [9.03, -0.25, 7.83], "O51": [0.63, 6.06, 5.23], "O52": [3.76, 10.48, 6.22], "O53": [8.0, 10.67, 10.46], "O54": [8.98, 1.17, 2.35], "O55": [1.64, 1.67, 9.26], "O56": [5.71, 4.85, 5.12], "O57": [0.26, 1.12, 0.41], "O58": [8.79, 10.46, 4.99], "O59": [6.82, 1.4, 8.03], "O60": [1.27, 7.44, 8.21], "O61": [9.19, 7.98, 7.71], "O62": [7.86, 4.43, 8.14], "O63": [9.8, 8.12, 4.79], "O64": [3.57, 1.82, 3.9], "O65": [5.04, 8.04, 0.63], "O66": [2.92, 9.96, 8.8], "O67": [5.2, 10.19, 10.09], "O68": [8.83, 2.22, 5.49], "O69": [5.4, 2.26, 1.7], "O70": [1.91, 7.46, 2.98], "O71": [3.68, 7.68, 6.34], "O72": [5.12, 5.07, 2.12], "O73": [2.73, 2.16, 1.0], "O74": [2.94, 5.16, 6.44], "O75": [2.05, 4.72, 1.01], "O76": [7.92, 3.87, 2.69], "O77": [4.59, 1.72, 9.54], "O78": [6.85, 7.59, 5.31], "O79": [4.83, 3.87, 7.57], "O80": [2.47, 10.46, 0.33], "O81": [7.9, 6.83, 2.96], "O82": [4.1, 6.83, 9.28], "O83": [-0.35, 10.62, 2.59], "O84": [10.3, 5.34, 8.24], "O85": [6.23, 9.78, 7.26], "O86": [6.24, 10.34, 4.36], "O87": [10.07, 2.36, 8.57], "O88": [10.81, 4.73, 2.88], "O89": [7.68, 2.82, 10.48], "O90": [2.0, 4.4, 9.26], "O91": [10.4, 3.61, 0.18], "O92": [8.73, 5.08, 5.48], "O93": [10.6, 9.11, 10.46], "O94": [0.36, 3.59, 6.43], "O95": [6.38, 6.82, 8.09], "O96": [7.57, 8.02, 10.38], "O97": [6.04, 2.02, 5.14], "O98": [8.12, 9.28, 1.8], "O99": [5.14, -0.52, 1.96], "O100": [1.11, 9.32, 5.44], "O101": [5.18, 4.52, 10.42], "O102": [0.42, 0.77, 5.58], "O103": [10.32, 6.18, 10.9], "O104": [2.32, 10.29, 3.16], "Se105": [9.21, 4.5, 9.95]}}, "gap_in_hse06_ev": 2.2, "gap_in_r2scan_ev": 1.2, "levels": [{"charges": "+3/+2", "above_valence_edge_in_hse06_ev": 1.91, "below_conduction_edge_in_hse06_ev": 0.29, "above_valence_edge_in_r2scan_ev": 0.9, "notes_on_hse06": ["Here a carrier lies mainly on the film's atoms beyond the defect's first neighbours at charge +3 and +2, in a trap that the film has anyway or that the defect made."]}, {"charges": "+2/+1", "above_valence_edge_in_hse06_ev": 0.93, "below_conduction_edge_in_hse06_ev": 1.27, "above_valence_edge_in_r2scan_ev": 0.25, "notes_on_hse06": ["Here a carrier lies mainly on the film's atoms beyond the defect's first neighbours at charge +2, in a trap that the film has anyway or that the defect made."]}, {"charges": "+1/0", "above_valence_edge_in_hse06_ev": null, "below_conduction_edge_in_hse06_ev": null, "notes_on_hse06": ["Here there is no value, as a carrier is spread over the cell at charge 0."]}, {"charges": "+3/+1", "above_valence_edge_in_hse06_ev": 1.42, "below_conduction_edge_in_hse06_ev": 0.78, "above_valence_edge_in_r2scan_ev": 0.57, "notes_on_hse06": ["Here a carrier lies mainly on the film's atoms beyond the defect's first neighbours at charge +3, in a trap that the film has anyway or that the defect made."]}], "states_in_hse06": [{"charge": "+3", "unpaired_electrons": 0, "carriers": "some trapped elsewhere in the film", "lowest_of_the_charges_tried_at_fermi_levels": "below 1.42 eV", "formation_energy_in_r2scan_ev": 0.63, "correction_included_in_hse06_ev": 0.63, "bonds_of_the_added_Se": "O at 1.71, O at 1.74, O at 1.75 Å", "new_bonds_between_anions": ["O62–O95 at 1.45 Å"], "trapped_pairs": [{"what": "two holes, in a new bond", "mainly_on": [{"atom": "O62", "from_the_added_atom_angstrom": 3.5, "bonds": "O at 1.45, In at 2.17, In at 2.19 Å"}, {"atom": "O95", "from_the_added_atom_angstrom": 3.8, "bonds": "O at 1.45, In at 2.20, In at 2.23 Å"}]}], "unpaired_electrons_tried_in_either_method": [0], "starts": {"HSE06": 1, "r²SCAN": 12}, "largest_force_ev_per_angstrom": 0.032, "relaxed_positions_of_atoms_that_moved_over_0.15_angstrom": {"In3": [0.93, 5.52, 6.81], "In4": [8.49, 6.74, 6.41], "In6": [0.95, 6.53, 1.3], "In7": [0.99, 4.1, 4.05], "In9": [11.69, 1.81, 7.32], "In10": [5.63, 6.33, 10.87], "In12": [3.72, 4.02, 1.69], "In14": [4.01, 3.35, 5.33], "In16": [5.37, 0.97, 3.61], "In17": [9.38, 3.76, 6.83], "In18": [9.75, 6.09, 3.63], "In19": [6.74, 3.8, 1.0], "In21": [7.63, 0.45, 6.31], "In23": [8.79, 7.55, 0.86], "In24": [5.28, 8.96, 5.67], "In26": [1.15, 2.89, 10.73], "In28": [7.86, 9.21, 8.92], "In30": [5.09, -0.11, 8.41], "In31": [10.77, 7.47, 9.05], "In32": [2.41, 5.88, 9.71], "In33": [4.8, 5.84, 7.16], "In34": [2.91, 6.55, 4.52], "In36": [2.3, 8.79, 7.19], "In37": [3.58, 9.02, 2.39], "In41": [10.3, 9.65, 6.53], "O43": [10.54, 7.4, 2.11], "O44": [1.82, 7.54, 10.82], "O46": [0.39, 9.58, 8.26], "O47": [2.61, 2.1, 6.56], "O48": [2.98, 4.54, 3.56], "O49": [8.44, 5.4, 0.33], "O51": [0.8, 6.14, 4.78], "O55": [1.52, 1.53, 9.12], "O56": [5.57, 4.97, 4.99], "O60": [1.46, 7.04, 8.12], "O61": [9.17, 8.13, 7.75], "O62": [7.37, 4.31, 7.51], "O63": [9.75, 7.88, 4.8], "O64": [3.42, 1.69, 4.01], "O65": [4.73, 8.18, 0.82], "O67": [5.13, 10.26, 10.25], "O69": [5.26, 2.44, 1.72], "O70": [2.05, 7.58, 2.8], "O71": [3.86, 7.56, 6.38], "O72": [5.39, 5.43, 1.78], "O73": [2.61, 2.31, 0.97], "O74": [2.96, 5.1, 6.16], "O75": [2.15, 4.95, 0.51], "O81": [7.91, 6.91, 2.76], "O82": [4.27, 6.73, 9.25], "O84": [10.11, 5.65, 7.54], "O85": [6.27, 9.55, 7.52], "O86": [6.26, 10.47, 4.54], "O87": [10.02, 2.49, 8.36], "O88": [10.9, 4.7, 2.55], "O90": [1.7, 4.13, 8.91], "O91": [10.31, 3.49, 0.06], "O92": [8.74, 5.05, 5.15], "O93": [9.88, 8.61, 10.62], "O94": [0.22, 3.69, 6.0], "O95": [6.98, 5.7, 7.63], "O96": [7.14, 7.78, 10.55], "O97": [5.86, 2.21, 5.14], "O98": [8.02, 9.4, 1.85], "O99": [5.16, -0.36, 2.08], "O100": [1.08, 9.25, 5.58], "O101": [5.48, 4.32, 10.48], "O102": [0.37, 0.65, 5.81], "O103": [10.73, 5.74, 10.45], "O104": [2.2, 10.31, 3.27], "Se105": [9.49, 4.55, 10.23]}}, {"charge": "+2", "unpaired_electrons": 1, "carriers": "some trapped elsewhere in the film", "formation_energy_in_r2scan_ev": 1.53, "correction_included_in_hse06_ev": 0.26, "bonds_of_the_added_Se": "O at 1.70, O at 1.74, O at 1.75 Å", "atoms_with_most_spin": [{"atom": "O95", "spin": 0.74, "from_the_added_atom_angstrom": 4.1, "bonds": "In at 2.10, In at 2.11 Å"}, {"atom": "O62", "spin": 0.25, "from_the_added_atom_angstrom": 3.6, "bonds": "In at 2.08, In at 2.10, In at 2.36 Å"}], "other_minima": [{"uncorrected_energy_over_this_in_hse06_ev": 0.75, "unpaired_electrons": 1, "carriers": "some spread over the cell"}], "unpaired_electrons_tried_in_either_method": [1], "starts": {"HSE06": 2, "r²SCAN": 24}, "largest_force_ev_per_angstrom": 0.045, "relaxed_positions_of_atoms_that_moved_over_0.15_angstrom": {"In2": [3.46, 8.69, 10.42], "In3": [0.91, 5.49, 6.86], "In4": [8.13, 6.43, 6.69], "In6": [0.92, 6.52, 1.4], "In7": [0.97, 4.09, 4.09], "In9": [11.73, 1.73, 7.33], "In10": [5.6, 6.31, 10.84], "In11": [6.36, 3.24, 8.77], "In12": [3.69, 4.0, 1.76], "In16": [5.4, 0.97, 3.61], "In18": [9.81, 6.22, 3.78], "In19": [6.71, 3.76, 0.94], "In20": [2.54, 0.29, 5.38], "In23": [8.78, 7.54, 0.89], "In24": [5.3, 8.89, 5.75], "In26": [1.11, 2.83, 10.73], "In28": [7.86, 9.13, 8.92], "In30": [5.08, -0.14, 8.45], "In31": [10.66, 7.4, 8.98], "In32": [2.22, 5.88, 9.83], "In34": [2.89, 6.56, 4.57], "In36": [2.24, 8.8, 7.21], "In37": [3.61, 9.01, 2.46], "In40": [3.24, 2.71, 8.48], "O43": [10.53, 7.43, 2.12], "O44": [1.75, 7.56, 10.93], "O46": [0.31, 9.53, 8.21], "O48": [2.94, 4.57, 3.6], "O49": [8.45, 5.38, 0.33], "O51": [0.77, 6.14, 4.85], "O52": [3.81, 10.4, 6.35], "O55": [1.56, 1.48, 9.13], "O56": [5.58, 4.85, 4.86], "O57": [0.17, 0.96, 0.28], "O60": [1.42, 7.02, 8.17], "O62": [7.48, 4.25, 7.31], "O64": [3.52, 1.74, 4.1], "O65": [4.69, 8.16, 0.86], "O67": [5.07, 10.22, 10.29], "O69": [5.24, 2.43, 1.71], "O70": [2.03, 7.61, 2.86], "O71": [3.77, 7.56, 6.4], "O72": [5.36, 5.4, 1.72], "O73": [2.59, 2.3, 0.98], "O74": [2.93, 5.09, 6.21], "O75": [2.09, 4.93, 0.59], "O80": [2.4, 10.59, 0.39], "O81": [7.92, 6.92, 2.8], "O82": [4.08, 6.72, 9.38], "O84": [10.12, 5.56, 7.66], "O85": [6.18, 9.41, 7.64], "O86": [6.22, 10.37, 4.53], "O87": [10.08, 2.39, 8.4], "O88": [10.85, 4.75, 2.64], "O89": [7.8, 2.77, 10.34], "O90": [1.73, 4.08, 8.97], "O91": [10.31, 3.48, 0.12], "O92": [8.8, 5.1, 5.18], "O93": [9.78, 8.55, 10.53], "O94": [0.26, 3.65, 6.04], "O95": [6.53, 6.24, 8.05], "O96": [7.1, 7.75, 10.61], "O98": [8.0, 9.41, 1.87], "O99": [5.14, -0.36, 2.09], "O101": [5.54, 4.31, 10.38], "O102": [0.37, 0.61, 5.79], "O103": [10.76, 5.7, 10.47], "O104": [2.22, 10.38, 3.25], "Se105": [9.51, 4.51, 10.25]}}, {"charge": "+1", "unpaired_electrons": 0, "carriers": "on or beside the defect", "lowest_of_the_charges_tried_at_fermi_levels": "above 1.42 eV", "formation_energy_in_r2scan_ev": 1.77, "correction_included_in_hse06_ev": 0.09, "bonds_of_the_added_Se": "O at 1.71, O at 1.74, O at 1.75 Å", "unpaired_electrons_tried_in_either_method": [0, 2], "starts": {"HSE06": 1, "r²SCAN": 33}, "largest_force_ev_per_angstrom": 0.026, "relaxed_positions_of_atoms_that_moved_over_0.15_angstrom": {"In3": [0.87, 5.5, 6.91], "In6": [0.9, 6.48, 1.39], "In7": [0.92, 4.08, 4.13], "In9": [11.71, 1.69, 7.35], "In10": [5.83, 6.47, 10.19], "In11": [6.35, 3.28, 8.79], "In12": [3.65, 3.97, 1.8], "In14": [3.98, 3.35, 5.38], "In16": [5.36, 1.0, 3.56], "In18": [9.79, 6.21, 3.84], "In20": [2.51, 0.26, 5.36], "In23": [8.84, 7.57, 0.93], "In26": [1.09, 2.81, 10.75], "In31": [10.65, 7.45, 9.04], "In32": [2.27, 5.87, 9.83], "In33": [4.69, 5.9, 7.18], "In34": [2.87, 6.55, 4.57], "In35": [7.25, 3.67, 4.9], "In36": [2.23, 8.78, 7.23], "In37": [3.64, 8.93, 2.35], "In38": [9.62, 3.08, 2.17], "O44": [1.81, 7.53, 10.98], "O46": [0.3, 9.56, 8.22], "O48": [2.9, 4.52, 3.66], "O49": [8.42, 5.43, 0.37], "O51": [0.73, 6.13, 4.89], "O55": [1.56, 1.48, 9.14], "O56": [5.51, 5.03, 5.12], "O57": [0.21, 1.0, 0.31], "O60": [1.37, 7.04, 8.2], "O62": [7.48, 4.17, 7.26], "O64": [3.38, 1.68, 4.0], "O65": [4.82, 8.13, 0.74], "O67": [5.12, 10.23, 10.21], "O69": [5.25, 2.39, 1.69], "O70": [2.06, 7.54, 2.86], "O72": [5.3, 5.24, 1.96], "O73": [2.59, 2.29, 0.99], "O74": [2.88, 5.1, 6.24], "O75": [2.07, 4.89, 0.6], "O76": [7.78, 3.82, 2.8], "O81": [7.93, 6.92, 2.81], "O84": [10.07, 5.54, 7.73], "O85": [6.25, 9.69, 7.42], "O86": [6.2, 10.47, 4.51], "O88": [10.81, 4.73, 2.67], "O90": [1.68, 4.1, 8.99], "O92": [8.76, 5.13, 5.24], "O93": [10.02, 8.62, 10.71], "O94": [0.23, 3.64, 6.09], "O95": [6.41, 6.6, 8.11], "O96": [7.29, 7.89, 10.51], "O97": [5.82, 2.22, 5.13], "O98": [8.02, 9.41, 1.87], "O99": [5.15, -0.38, 2.06], "O101": [5.61, 4.46, 10.39], "O102": [0.35, 0.61, 5.79], "O103": [10.72, 5.74, 10.52], "Se105": [9.49, 4.53, 10.3]}}, {"charge": "0", "unpaired_electrons": 1, "carriers": "some spread over the cell", "bonds_of_the_added_Se": "O at 1.71, O at 1.75, O at 1.75 Å", "atoms_with_most_spin": [{"atom": "In26", "spin": 0.02, "from_the_added_atom_angstrom": 3.4, "bonds": "O at 2.14, O at 2.15, O at 2.15, O at 2.27, O at 2.28, O at 2.32 Å"}], "other_minima": [{"uncorrected_energy_over_this_in_hse06_ev": 0.75, "unpaired_electrons": 1, "carriers": "on or beside the defect"}], "unpaired_electrons_tried_in_either_method": [1], "starts": {"HSE06": 3, "r²SCAN": 27}, "largest_force_ev_per_angstrom": 0.021, "relaxed_positions_of_atoms_that_moved_over_0.15_angstrom": {"In3": [0.88, 5.49, 6.92], "In6": [0.91, 6.48, 1.39], "In7": [0.92, 4.08, 4.13], "In9": [11.72, 1.68, 7.35], "In10": [5.83, 6.47, 10.2], "In11": [6.35, 3.28, 8.79], "In12": [3.66, 3.97, 1.79], "In14": [3.98, 3.35, 5.38], "In16": [5.37, 1.0, 3.55], "In18": [9.8, 6.21, 3.84], "In20": [2.51, 0.26, 5.35], "In23": [8.85, 7.58, 0.92], "In26": [1.09, 2.81, 10.75], "In31": [10.65, 7.45, 9.04], "In32": [2.28, 5.87, 9.82], "In33": [4.7, 5.91, 7.18], "In34": [2.87, 6.55, 4.57], "In35": [7.25, 3.67, 4.89], "In36": [2.23, 8.78, 7.23], "In37": [3.64, 8.93, 2.34], "In38": [9.62, 3.08, 2.17], "O44": [1.81, 7.52, 10.97], "O46": [0.31, 9.56, 8.21], "O48": [2.91, 4.52, 3.66], "O49": [8.42, 5.43, 0.37], "O51": [0.73, 6.13, 4.89], "O55": [1.57, 1.47, 9.14], "O56": [5.51, 5.03, 5.11], "O57": [0.2, 1.01, 0.31], "O60": [1.37, 7.04, 8.2], "O62": [7.49, 4.17, 7.26], "O64": [3.39, 1.69, 4.0], "O65": [4.83, 8.12, 0.73], "O69": [5.26, 2.39, 1.69], "O70": [2.06, 7.54, 2.85], "O72": [5.3, 5.25, 1.95], "O73": [2.6, 2.29, 0.99], "O74": [2.89, 5.1, 6.24], "O75": [2.07, 4.89, 0.59], "O76": [7.78, 3.82, 2.8], "O81": [7.94, 6.92, 2.81], "O84": [10.07, 5.54, 7.72], "O85": [6.25, 9.69, 7.4], "O86": [6.2, 10.46, 4.49], "O88": [10.82, 4.74, 2.67], "O90": [1.66, 4.11, 8.96], "O92": [8.77, 5.13, 5.24], "O93": [10.04, 8.63, 10.71], "O94": [0.23, 3.63, 6.08], "O95": [6.42, 6.6, 8.11], "O96": [7.31, 7.89, 10.5], "O97": [5.83, 2.21, 5.14], "O98": [8.03, 9.41, 1.87], "O99": [5.16, -0.38, 2.04], "O101": [5.61, 4.46, 10.39], "O102": [0.36, 0.61, 5.78], "O103": [10.71, 5.75, 10.52], "Se105": [9.48, 4.53, 10.3]}}]}